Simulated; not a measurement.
{"formula": "Sr2YCu2AlO7", "space_group": "Ima2", "property": "electric field gradients and quadrupole couplings", "method": {"name": "r²SCAN+U (U = 3 eV on Cu)", "program": "dft", "known_error": "In our tests on 74 crystals, none a known magnet or with a U, 83 quadrupole couplings lay typically 10% from the measured ones, but small ones can be far off, and in four salts with nearly degenerate d orbitals Fe's Mössbauer splittings were mostly 1.6 to 3 times too large."}, "notes": ["The gradients are for atoms at rest. Vzz is the tensor's principal value of largest size. A coupling is the size of eQVzz/h, for the isotope's tabulated quadrupole moment Q (Stone, IAEA, INDC(NDS)-0833, 2021). A site's number counts its element's sites in the structure's order.", "The gradients are those of the magnetic state, whose order, uneven filling of the orbitals or slight distortion can give a site a gradient or an asymmetry that the structure's symmetry forbids. Where it makes a site's atoms differ, the largest is given. An NQR line leaves out the hyperfine field of that order, which would split it.", "The remaining notes are on the crystal's structure and ground state.", "In our tests on ten oxides and oxychlorides of divalent Cu, the gap in r²SCAN with a U missed measured ones by 0.4 eV on average, and was from 1.0 too narrow to 0.4 too wide.", "r²SCAN+U can choose the wrong magnetic order, or give one to a crystal that really has none."], "caution": "Some of these results are doubtful; see the notes after them.", "values": {"sites": {"Sr": {"Vzz_1e21_V_per_m2": 2.93, "asymmetry": 0.52, "isotope": "87Sr", "quadrupole_coupling_size_MHz": 21.6, "highest_NQR_line_MHz": 3.52}, "Y": {"Vzz_1e21_V_per_m2": -3.13, "asymmetry": 0.1}, "Cu": {"Vzz_1e21_V_per_m2": -10.3, "asymmetry": 0.06, "Vzz_axis": "along a", "isotope": "63Cu", "quadrupole_coupling_size_MHz": 54.6, "highest_NQR_line_MHz": 27.3}, "Al": {"Vzz_1e21_V_per_m2": -3.02, "asymmetry": 0.18, "isotope": "27Al", "quadrupole_coupling_size_MHz": 10.7, "highest_NQR_line_MHz": 3.19}, "O1": {"Vzz_1e21_V_per_m2": 3.31, "asymmetry": 0.86, "isotope": "17O", "quadrupole_coupling_size_MHz": 2.05, "highest_NQR_line_MHz": 0.555}, "O2": {"Vzz_1e21_V_per_m2": 9.21, "asymmetry": 0.21, "isotope": "17O", "quadrupole_coupling_size_MHz": 5.7, "highest_NQR_line_MHz": 1.69}, "O3": {"Vzz_1e21_V_per_m2": 9.38, "asymmetry": 0.24, "isotope": "17O", "quadrupole_coupling_size_MHz": 5.81, "highest_NQR_line_MHz": 1.72}, "O4": {"Vzz_1e21_V_per_m2": 3.24, "asymmetry": 0.34, "isotope": "17O", "quadrupole_coupling_size_MHz": 2.01, "highest_NQR_line_MHz": 0.589}}}, "structure": {"cell": {"a": 22.457, "b": 5.501, "c": 5.376}, "sites": [["Sr", "8c", 0.1527, 0.0174, 0], ["Y", "4a", 0, 0, 0.0026], ["Cu", "8c", 0.0745, -0.0005, 0.5037], ["Al", "4b", 0.25, 0.5743, 0.9675], ["O", "4b", 0.25, 0.6495, 0.6431], ["O", "8c", 0.0625, 0.2432, 0.2474], ["O", "8c", 0.066, 0.7436, 0.2603], ["O", "8c", 0.1799, 0.0524, 0.5245]], "relaxed_in": "r²SCAN+U (U = 3 eV on Cu)", "starting_structure": "a calculated one from the Materials Project"}, "ground_state": {"method": "r²SCAN+U", "program": "dft", "energy_above_hull_meV_per_atom": 6, "magnetic_order": "antiferromagnetic"}, "notes_on_the_results": {"notes": ["Among the atoms of Cu, Vzz lies along 4 different directions.", "By Löwdin's projections, Cu's d orbitals hold 9.32 electrons, and dxy + dx²−y² − (dxz + dyz)/2 − dz² is −0.56, with z along the axis of Vzz. These counts move charge from anions to cations, so they compare only between sites with like neighbours, and to about 0.03 electron. A positive imbalance makes Vzz more positive, but uneven p orbitals, which aren't counted, often outweigh it.", "Where the asymmetry is near 1, Vzz's sign and axis say little.", "The remaining notes are on the crystal's structure and ground state.", "The electrons with a U may settle in several states, and this is the lowest that a search found in this cell."]}, "run_times": {"this_property": ["r²SCAN+U single point with electric field gradients (26 atoms, 147 k-points, spin-polarised): 95 s on 16 vCPUs (AMD EPYC).", "r²SCAN+U single point (26 atoms, 147 k-points, spin-polarised): 1.8 min on 16 vCPUs (AMD EPYC).", "Together these used 54 vCPU-minutes."]}}